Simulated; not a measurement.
{"formula": "MnIr2Zn", "space_group": "Fm-3m", "property": "Bader charges", "method": {"name": "r²SCAN, with Bader's analysis of the density", "program": "our DFT code", "known_error": "In our tests on over 100 crystals, our DFT code's and VASP's mean charges of an element differed by 0.01 e in the median, and by about 0.3 e at most, in perchlorates, where our DFT code's match a calculation with all the electrons."}, "notes": ["A Bader charge is not an oxidation state: in a salt it's usually smaller, and in an alloy it also counts how the atoms share the space.", "Our own script averages the atoms' charges, and gives any maximum of the density on a bond between two like atoms of a non-metal or metalloid to those atoms.", "Electrons between the atoms, as in an electride, count as an atom's unless the density has a maximum there.", "The values leave out spin–orbit coupling.", "The remaining notes are on the crystal's structure and ground state.", "r²SCAN can give a metal moments that are too large, or that the real one lacks, and can choose the wrong order."], "structure": {"cell": {"a": 6.011}, "sites": [["Mn", "4a", 0, 0, 0], ["Ir", "8c", 0.25, 0.25, 0.25], ["Zn", "4b", 0.5, 0.5, 0.5]], "relaxed_in": "r²SCAN", "starting_structure": "a calculated one from the Materials Project"}, "values": {"mean_charges_e": {"Mn": 0.98, "Ir": -0.78, "Zn": 0.57}, "mean_basin_volumes_Å3": {"Mn": 9.1, "Ir": 17.8, "Zn": 9.6}}, "ground_state": {"method": "r²SCAN", "program": "our DFT code", "energy_above_hull_meV_per_atom": 15, "magnetic_order": "antiferromagnetic"}, "run_times": {"this_property": ["Our DFT code, r²SCAN single point with Bader charges (8 atoms, 864 k-points, spin-polarised): 51 s on 4 vCPUs (AMD EPYC)."]}}